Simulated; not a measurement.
{"title": "First ligand exchange, on β-Si₃N₄(0001) with 6.0 NH₂ and 6.0 NH per nm²: Ti(NMe₂)₄ binds at N–H and loses NMe₂ as HNMe₂", "sort": "first ligand exchange", "process": "Steps of this sort occur in a precursor's half-cycle of atomic layer deposition. These molecules and this surface are one of many combinations that were calculated for comparison, and need not be a working process.", "equation": "N–H* + Ti(NMe₂)₄ → N–Ti(NMe₂)₃* + HNMe₂", "notation": "A star marks what is bound to the surface. NMe₂ is dimethylamido.", "surface": "β-Si₃N₄(0001) with 6.0 NH₂ and 6.0 NH per nm²", "molecules": ["Ti(NMe₂)₄, tetrakis(dimethylamido)titanium (TDMAT)", "HNMe₂, dimethylamine"], "series": [{"series": "on several surfaces: Ti(NMe₂)₄ binds at X–H and loses NMe₂ as HNMe₂", "what_changes": "the surface", "here": "β-Si₃N₄(0001) with 6.0 NH₂ and 6.0 NH per nm²"}, {"series": "on β-Si₃N₄(0001) with 6.0 NH₂ and 6.0 NH per nm²: M(NMe₂)₄ binds at N–H and loses NMe₂ as HNMe₂", "what_changes": "the central atom M", "here": "Ti"}, {"series": "on β-Si₃N₄(0001) with 6.0 NH₂ and 6.0 NH per nm²: TiL₄ binds at N–H and loses L as HL", "what_changes": "the ligand L", "here": "NMe₂"}, {"series": "on β-Si₃N₄(0001) with 6.0 NH₂ and 6.0 NH per nm²: a precursor of Ti binds at N–H and loses NMe₂ as HNMe₂", "what_changes": "the rest of the precursor", "here": "Ti(NMe₂)₄"}, {"series": "on β-Si₃N₄(0001) with 6.0 NH₂ and 6.0 NH per nm²: Ti(NMe₂)₄ loses one NMe₂ after another, the first as it arrives from the gas", "what_changes": "the number of ligands already lost", "here": 0}], "method": {"slab": "The slab was cut from the bulk crystal, with five atomic planes. Its lowest layers are held at the bulk's places, and their cut bonds are capped with H. Its top was annealed with the learned potential PET-MAD-S 1.6, and r²SCAN+rVV10 then chose among several forms. The cell has r²SCAN+rVV10's own lattice constants. The crystal's own narrow channels run straight through the slab, to its held back. For this record DFT relaxed all but the 60 held atoms of the slab's 159 (Si₄₅N₆₉H₄₅), in a periodic cell of 13.16 by 13.16 Å at 120° (1.50 nm²) that is 27.5 Å high.", "dft": "Plane-wave PAW DFT in our DFT code, with a cutoff of 510 eV (around which the plane waves fade out), the Γ point alone, Gaussian smearing of 0.01 eV and a dipole correction. Each gas is one molecule in a box, at the same cutoff. Structures were converged on r²SCAN+rVV10's own forces, to 0.03 eV/Å unless a doubt says otherwise, by our optimiser, in which a learned potential only chooses the next point. Each energy is then a single point with a search for lower electronic states, magnetic ones included. The values in HSE06-D3(BJ), rev-vdW-DF2, RPBE and ωB97M-V are such single points on r²SCAN+rVV10's structures, and not those methods' own minima or saddles. RPBE has no dispersion term, so can put a state that dispersion binds, as it does a large adsorbed molecule, far too high.", "search": "Paths were searched with the potential PET-MAD (PET-MAD-S 1.6, learned from r²SCAN without spin), with D3(BJ) added. From 18 choices of reacting atoms it relaxed 224 poses with the bonds half made, tried to climb from 32 of them to saddles, and drove the bonds from 20 other starts, and found 40 paths, repeats included. The choices were of these sorts: at an NH₂ bonded to one Si, with that group's own hydrogen; at an NH bonded to two Si, with that group's own hydrogen; at an NH₂ bonded to one Si, with the proton of a neighbour, an NH bonded to two Si; at an NH bonded to two Si, with the proton of a neighbour, an NH₂ bonded to one Si; at an NH bonded to two Si, with that group's own hydrogen, from a start that also touches an NH₂ bonded to one Si; at an NH₂ bonded to one Si, with that group's own hydrogen, from a start that also touches an NH bonded to two Si; at an NH₂ bonded to one Si, with that group's own hydrogen, from a start that also touches an NH₂ bonded to one Si. A second learned potential made 192 further searches for saddles and relaxed 200 poses of the adsorbed gas. The path that is given began as the second potential's proposal. 9 of the lowest paths were then tried in DFT. The record gives one that runs downhill from the gas if there is one, and otherwise the lowest, preferring those without side reactions. Each saddle has a negative curvature in DFT, and was followed down on both sides. A lower path, or another reaction altogether, may exist. Any barrier between the gas and the path's start wasn't searched for in DFT.", "zero_point_terms": "They are harmonic, from the vibrations of 15 atoms at and around the reacting bonds, with all the others held. Each is for r²SCAN+rVV10's own states, and needn't suit a method whose value is between others. None is given for a value whose free molecule isn't wholly among those atoms.", "warnings": "The optimiser's points go through the program's interface for dynamics, which can warn of a trajectory's energy whenever the search jumps to an unrelated structure. A real change of electronic state at a given structure shows against its single point, and is then listed as a doubt."}, "known_errors": ["This sort of step missed our check against measurements. Against 4 measured apparent activation energies, of silanes with silica's OH and of water with Al–CH₃, with zero-point terms added, r²SCAN+rVV10 was off by 0.27 eV on average (31% of their mean size), and too low in 2. On the same structures the error was 0.26 eV (30%) in HSE06-D3(BJ), 0.28 eV (33%) in rev-vdW-DF2, 0.48 eV (56%) in RPBE. Of 5 differences over 0.3 eV between those cases, r²SCAN+rVV10 had the right sign in 3, and was off by 0.45 eV (55%) on average. One reference was measured in supercritical CO₂, and one is our slope through two measured rates. No barrier of a metal precursor, or on a nitride, was checked. As a rough test of energies, one molecule's ligand exchanges in r²SCAN+rVV10 released this share of a whole cycle's measured heat, which includes the film's condensation: 72% for Al₂O₃.", "In 97 random steps of this kind, searched with one potential, a second search with twice the tries found a path more than 0.1 eV lower, or one with no barrier, in 16, where barriers averaged 0.9 eV. Three slower ones hadn't ended, and neither search can find a mechanism that wasn't among its routes.", "On our structures, mostly of non-metals, VASP's single points repeated 133 of r²SCAN+rVV10's barriers to 0.008 eV on average (1% of their mean size), and 159 reaction energies to 0.012 eV (1%). A finer k-mesh moved such values by under 0.01 eV on average (under 1%), and by 0.17 eV at most.", "Energies are electronic ones, extrapolated to no smearing, with no zero-point, thermal or entropy terms and no spin–orbit coupling. They hold for this slab and coverage, and the slab's size wasn't varied for this case."], "doubts": ["Some of these results are doubtful; see the notes after them."], "reacting_bonds": {"site_and_mechanism": "at an NH₂ bonded to one Si, with that group's own hydrogen, from a start that also touches an NH₂ bonded to one Si (as the search began, since a pair that it drew together doesn't meet on the path)", "bonds_to_form": ["H147–N171", "Ti160–N143"], "bonds_to_break": ["N143–H147"], "pairs_that_the_search_drew_together": ["Ti160–N134"], "bonds_free_to_break_or_stay": ["Ti160–N171"]}, "outcome": "One saddle was found on the path.", "values": [{"quantity": "barrier", "definition": "The energy of the saddle less that of the adsorbed complex. The path itself starts 0.19 eV above the latter, and no barrier between those two was calculated.", "eV": {"r²SCAN+rVV10": 1.2, "HSE06-D3(BJ)": 1.24, "rev-vdW-DF2": 1.23, "RPBE": 1.85, "ωB97M-V": 1.36}, "agreement": "The slab's 4 methods with dispersion span 0.16 eV, or 13% of r²SCAN+rVV10's value.", "zero_point_term_to_add_eV": {"r²SCAN+rVV10": -0.11}}, {"quantity": "saddle's energy from the gas", "definition": "The energy of the saddle less that of the reactants apart. It's negative where the saddle lies below the gas's level.", "eV": {"r²SCAN+rVV10": 0.33, "HSE06-D3(BJ)": 0.36, "rev-vdW-DF2": 0.51, "RPBE": 2.44, "ωB97M-V": 0.45}, "agreement": "The slab's 4 methods with dispersion agree on the sign, and span 0.18 eV, or 55% of r²SCAN+rVV10's value. RPBE, without dispersion, has the same sign as r²SCAN+rVV10."}, {"quantity": "reverse barrier", "definition": "The energy of the saddle less that of the path's end.", "eV": {"r²SCAN+rVV10": 0.46, "HSE06-D3(BJ)": 0.46, "rev-vdW-DF2": 0.39, "RPBE": 0.23, "ωB97M-V": 0.61}, "agreement": "The slab's 4 methods with dispersion span 0.22 eV, or 48% of r²SCAN+rVV10's value.", "zero_point_term_to_add_eV": {"r²SCAN+rVV10": -0.15}}, {"quantity": "largest rise", "definition": "Each method's own largest rise from one state to a later one, between the reactants and the products, among the states that it calculated. In r²SCAN+rVV10 it's from the adsorbed complex to the saddle.", "eV": {"r²SCAN+rVV10": 1.2, "HSE06-D3(BJ)": 1.24, "rev-vdW-DF2": 1.23, "RPBE": 2.44, "ωB97M-V": 1.36}, "agreement": "The slab's 4 methods with dispersion span 0.16 eV, or 13% of r²SCAN+rVV10's value.", "zero_point_term_to_add_eV": {"r²SCAN+rVV10": -0.11}}, {"quantity": "adsorption energy", "definition": "The energy of the adsorbed complex less that of the reactants apart. It's negative where the gas binds, before it reacts. Only places near the reacting sites were searched.", "eV": {"r²SCAN+rVV10": -0.87, "HSE06-D3(BJ)": -0.89, "rev-vdW-DF2": -0.71, "RPBE": 0.59, "ωB97M-V": -0.91}, "agreement": "The slab's 4 methods with dispersion agree on the sign, and span 0.20 eV, or 23% of r²SCAN+rVV10's value. RPBE, without dispersion, has the opposite sign to r²SCAN+rVV10."}, {"quantity": "reaction energy", "definition": "The energy of the products apart less that of the reactants apart. It's negative where the step releases energy. The surface after was relaxed from this path's end, and may not be in its lowest form.", "eV": {"r²SCAN+rVV10": -0.29, "HSE06-D3(BJ)": -0.49, "rev-vdW-DF2": -0.18, "RPBE": 0.66, "ωB97M-V": -0.38}, "agreement": "The slab's 4 methods with dispersion agree on the sign, and span 0.31 eV, or 107% of r²SCAN+rVV10's value. RPBE, without dispersion, has the opposite sign to r²SCAN+rVV10."}, {"quantity": "reaction energy to the lowest product found", "definition": "The same equation's energy, to the lowest product of a separate search over sites and conformers, which a learned potential proposed and DFT relaxed. No path to that product was calculated. This case's series take this value. Its route or site, before it relaxed: at an NH₂ bonded to one Si, with that group's own hydrogen. In it N134 is bonded to H140, Si86 and Ti160; Ti160 is bonded to N189, N180, N134 and N162. It's the lower of the two in r²SCAN+rVV10, but in RPBE the product of the plain reaction energy lies lower.", "eV": {"r²SCAN+rVV10": -0.36, "HSE06-D3(BJ)": -0.5, "rev-vdW-DF2": -0.2, "RPBE": 0.72, "ωB97M-V": -0.46}, "agreement": "The slab's 4 methods with dispersion agree on the sign, and span 0.30 eV, or 83% of r²SCAN+rVV10's value. RPBE, without dispersion, has the opposite sign to r²SCAN+rVV10."}, {"quantity": "reaction energy before anything leaves", "definition": "The energy of the path's end less that of the reactants apart.", "eV": {"r²SCAN+rVV10": -0.13, "HSE06-D3(BJ)": -0.1, "rev-vdW-DF2": 0.13, "RPBE": 2.21, "ωB97M-V": -0.16}, "agreement": "The slab's 4 methods with dispersion disagree on the sign, and span 0.29 eV, or 223% of r²SCAN+rVV10's value. RPBE, without dispersion, has the opposite sign to r²SCAN+rVV10."}, {"quantity": "desorption energy of what leaves", "definition": "The energy of the products apart less that of the path's end. It includes the surface's relaxation afterwards, and no barrier to it was searched for.", "eV": {"r²SCAN+rVV10": -0.16, "HSE06-D3(BJ)": -0.38, "rev-vdW-DF2": -0.3, "RPBE": -1.54, "ωB97M-V": -0.22}, "agreement": "The slab's 4 methods with dispersion agree on the sign, and span 0.22 eV, or 138% of r²SCAN+rVV10's value. RPBE, without dispersion, has the same sign as r²SCAN+rVV10."}], "rate_constants": {"about": "log₁₀ of rates in s⁻¹ over one saddle at one site, by harmonic transition-state theory. Each takes its method's energies, and r²SCAN+rVV10's quantum vibrations of the atoms that the zero-point terms cover, with those under 50 cm⁻¹ raised to that. The spread is that of the methods with dispersion. It isn't the whole error, since tunnelling, other paths, anharmonic motion and the other atoms' entropy are left out. None is given where a barrier is too low for the theory, or from a molecule that the method binds by under 3kT. They haven't been checked against measurements, and aren't rates of growth or etching.", "tables": [{"of": "From the adsorbed complex over the saddle. The molecule can desorb instead, so this doesn't rank gases by how readily they react.", "rates": [{"celsius": 100, "log10_per_second": {"r²SCAN+rVV10": -2.0, "HSE06-D3(BJ)": -2.6, "rev-vdW-DF2": -2.4, "RPBE": null, "ωB97M-V": -4.2}, "spread_in_decades": 2.2}, {"celsius": 200, "log10_per_second": {"r²SCAN+rVV10": 1.1, "HSE06-D3(BJ)": 0.7, "rev-vdW-DF2": 0.8, "RPBE": null, "ωB97M-V": -0.6}, "spread_in_decades": 1.7}, {"celsius": 300, "log10_per_second": {"r²SCAN+rVV10": 3.2, "HSE06-D3(BJ)": 2.8, "rev-vdW-DF2": 2.9, "RPBE": null, "ωB97M-V": 1.7}, "spread_in_decades": 1.5}, {"celsius": 400, "log10_per_second": {"r²SCAN+rVV10": 4.6, "HSE06-D3(BJ)": 4.3, "rev-vdW-DF2": 4.4, "RPBE": null, "ωB97M-V": 3.4}, "spread_in_decades": 1.2}]}]}, "states": {"about": "All of these are r²SCAN+rVV10's, unless a key names another method. An atom's number is its place in the cell, and a bonded neighbour is any atom within about 1.3 times the sum of the covalent radii, which at a saddle can be a mere contact. Energies count from the surface before the step, with any arriving gas far away. An imaginary wavenumber is from DFT's curvature along a direction that the optimiser's model gave, so its size is a lower limit. Stiff vibrations are the harmonic ones above 1300 cm⁻¹, of the atoms around the reacting bonds alone. A slab's gap and edges are those of the whole thin slab at its k-points, surface states and underside included, so they aren't the material's own. Where a molecule has no bound empty level, its LUMO is a state of its box. The dipole is the whole cell's, and is positive where its positive end is on top.", "in_order": [{"state": "the surface before the step", "is": "a minimum", "lengths_Å": {"N143–H147": 1.01}, "stiff_vibrations_per_cm": [1534, 1539, 3523, 3523, 3624, 3625], "bonded_neighbours_Å": {"N134": "H140 1.01, H137 1.01, Si86 1.73", "N143": "H149 1.01, H147 1.01, Si89 1.73", "H147": "N143 1.01"}, "bader_charges_e": {"N134": -1.57, "N143": -1.57, "H147": 0.36}, "gap_eV": {"r²SCAN+rVV10": 3.73, "HSE06-D3(BJ)": 4.21}, "band_edges_from_the_vacuum_eV": {"r²SCAN+rVV10": {"highest_filled": -4.25, "lowest_empty": -0.52}, "HSE06-D3(BJ)": {"highest_filled": -4.84, "lowest_empty": -0.63}}, "dipole_e_Å": 0.76}, {"state": "the arriving gas", "is": "a molecule of TiC₈H₂₄N₄", "lengths_Å": {"Ti160–N171": 1.91}, "bonded_neighbours_Å": {"Ti160": "N171 1.91, N189 1.91, N180 1.91, N162 1.91", "N171": "C170 1.44, C172 1.45, Ti160 1.91"}, "bader_charges_e": {"Ti160": 2.07, "N171": -1.22}, "homo_lumo_gap_eV": {"r²SCAN+rVV10": 3.47, "HSE06-D3(BJ)": 4.55}}, {"state": "the adsorbed complex", "is": "a minimum off the path, the lowest that was found with the gas whole, which may lie at another site", "energy_eV": -0.87, "lengths_Å": {"Ti160–N171": 1.92, "N189–H147": 2.3, "N171–H155": 2.33}, "stiff_vibrations_per_cm": [1538, 1546, 3470, 3489, 3606, 3611], "bonded_neighbours_Å": {"H147": "N143 1.01", "H155": "N152 1.01", "Ti160": "N162 1.91, N189 1.91, N171 1.92, N180 1.93", "N171": "C170 1.45, C172 1.45, Ti160 1.92", "N189": "C188 1.45, C190 1.45, Ti160 1.91"}, "bader_charges_e": {"H147": 0.39, "H155": 0.39, "Ti160": 2.06, "N171": -1.22, "N189": -1.22, "sum over the atoms from the gas": 0.01}, "gap_eV": {"r²SCAN+rVV10": 2.81, "HSE06-D3(BJ)": 3.86}, "dipole_e_Å": 0.83}, {"state": "the path's start", "is": "a minimum", "energy_eV": -0.69, "lengths_Å": {"H147–N171": 2.38, "Ti160–N143": 4.47, "N143–H147": 1.01, "Ti160–N134": 4.35, "Ti160–N171": 1.94}}, {"state": "the saddle", "is": "a saddle", "energy_eV": 0.33, "lengths_Å": {"H147–N171": 1.23, "Ti160–N143": 2.39, "N143–H147": 1.36, "Ti160–N134": 4.26, "Ti160–N171": 2.14}, "angles_deg": {"N143–H147–N171": 145, "Ti160–N171–H147": 77, "H147–N143–Ti160": 67, "N171–Ti160–N143": 66}, "imaginary_wavenumber_per_cm": 1123, "stiff_vibrations_per_cm": [1530, 1541, 1731, 3437, 3497, 3658], "bonded_neighbours_Å": {"N134": "H140 1.00, H137 1.01, Si86 1.71", "N143": "H149 1.02, Si89 1.73, Ti160 2.39", "H147": "N171 1.23", "Ti160": "N162 1.91, N189 1.92, N180 1.95, N171 2.14, N143 2.39", "N171": "H147 1.23, C170 1.45, C172 1.46, Ti160 2.14"}, "bader_charges_e": {"N134": -1.62, "N143": -1.76, "H147": 0.49, "Ti160": 2.08, "N171": -1.21}, "gap_eV": {"r²SCAN+rVV10": 2.6, "HSE06-D3(BJ)": 3.66}, "dipole_e_Å": 0.87}, {"state": "the path's end", "is": "a minimum", "energy_eV": -0.13, "lengths_Å": {"H147–N171": 1.02, "Ti160–N143": 2.1, "N143–H147": 2.54, "Ti160–N134": 4.17, "Ti160–N171": 2.29}, "stiff_vibrations_per_cm": [1421, 1539, 3449, 3453, 3456, 3659], "bonded_neighbours_Å": {"N134": "H140 1.00, H137 1.01, Si86 1.70", "N143": "H149 1.02, Si89 1.72, Ti160 2.10", "H147": "N171 1.02", "Ti160": "N162 1.92, N189 1.95, N180 1.99, N143 2.10, N171 2.29", "N171": "H147 1.02, C170 1.47, C172 1.47, Ti160 2.29"}, "bader_charges_e": {"N134": -1.63, "N143": -1.78, "H147": 0.39, "Ti160": 2.12, "N171": -1.1}, "gap_eV": {"r²SCAN+rVV10": 2.58, "HSE06-D3(BJ)": 3.63}, "dipole_e_Å": 0.64}, {"state": "the surface after the step", "is": "a minimum", "lengths_Å": {"Ti160–N143": 1.93, "Ti160–N134": 4.38}, "stiff_vibrations_per_cm": [1534, 3306, 3516, 3644], "bonded_neighbours_Å": {"N134": "H140 1.01, H137 1.01, Si86 1.72", "N143": "H149 1.03, Si89 1.73, Ti160 1.93", "Ti160": "N180 1.91, N189 1.92, N162 1.93, N143 1.93"}, "bader_charges_e": {"N134": -1.59, "N143": -1.77, "Ti160": 2.09}, "gap_eV": {"r²SCAN+rVV10": 2.69, "HSE06-D3(BJ)": 3.79}, "band_edges_from_the_vacuum_eV": {"r²SCAN+rVV10": {"highest_filled": -4.25, "lowest_empty": -1.55}, "HSE06-D3(BJ)": {"highest_filled": -4.84, "lowest_empty": -1.06}}, "dipole_e_Å": 0.76}, {"state": "the leaving gas", "is": "a molecule of C₂H₇N", "lengths_Å": {"H147–N171": 1.01}, "stiff_vibrations_per_cm": [1477, 3516], "bonded_neighbours_Å": {"H147": "N171 1.01", "N171": "H147 1.01, C170 1.45, C172 1.45"}, "bader_charges_e": {"H147": 0.34, "N171": -1.03}, "homo_lumo_gap_eV": {"r²SCAN+rVV10": 5.15, "HSE06-D3(BJ)": 5.61}}]}, "structures": {"about": "Positions in Å of the reacting groups and the atoms that hold them, with the vacuum along +z. The slab is periodic in its plane, so two bonded atoms may be printed a cell apart. The minima and saddles are r²SCAN+rVV10's.", "the path's start": "Si86 1.54 9.81 13.02; Si89 3.89 11.62 13.02; N134 2.11 8.99 14.43; H137 1.97 9.52 15.28; H140 1.81 8.03 14.54; N143 4.32 12.52 14.43; H147 3.85 12.24 15.28; H149 5.30 12.70 14.58; Ti160 2.67 10.95 18.26; C161 -0.11 10.66 17.37; N162 1.17 9.99 17.49; C163 1.02 8.55 17.44; H164 -0.83 10.28 18.11; H165 -0.01 11.74 17.53; H166 -0.55 10.52 16.37; H167 0.44 8.18 18.30; H168 2.00 8.06 17.45; H169 0.48 8.24 16.53; C170 2.36 13.75 17.22; N171 3.25 12.65 17.54; C172 4.62 13.11 17.65; H173 2.60 14.18 16.24; H174 1.32 13.42 17.21; H175 2.44 14.56 17.96; H176 5.30 12.27 17.81; H177 4.74 13.82 18.49; H178 4.94 13.64 16.74; C179 1.22 10.48 20.80; N180 2.13 11.33 20.06; C181 2.55 12.48 20.83; H182 0.91 9.63 20.20; H183 0.32 11.03 21.11; H184 1.69 10.10 21.72; H185 3.22 13.11 20.25; H186 1.68 13.09 21.14; H187 3.07 12.17 21.75; C188 4.72 9.46 17.12; N189 4.14 9.77 18.41; C190 4.83 9.15 19.51; H191 4.17 9.94 16.31; H192 5.76 9.80 17.05; H193 4.71 8.38 16.90; H194 4.35 9.42 20.45; H195 4.83 8.06 19.42; H196 5.88 9.48 19.56", "the saddle": "Si86 1.54 9.79 13.01; Si89 3.90 11.60 13.11; N134 2.12 8.97 14.39; H137 2.39 9.53 15.18; H140 1.85 8.02 14.60; N143 4.32 12.34 14.61; H147 3.67 13.30 15.32; H149 5.27 12.71 14.49; Ti160 4.05 11.80 16.92; C161 1.29 10.77 17.13; N162 2.70 10.44 17.01; C163 2.98 9.09 17.47; H164 0.88 10.41 18.08; H165 1.14 11.85 17.11; H166 0.70 10.31 16.32; H167 2.85 9.00 18.56; H168 3.99 8.80 17.20; H169 2.29 8.37 17.00; C170 2.33 14.37 17.00; N171 3.55 13.82 16.43; C172 4.65 14.77 16.52; H173 2.23 15.43 16.75; H174 1.45 13.86 16.60; H175 2.33 14.28 18.09; H176 5.57 14.32 16.14; H177 4.82 15.10 17.55; H178 4.45 15.66 15.90; C179 2.98 11.90 19.83; N180 3.95 12.23 18.82; C181 4.98 13.08 19.37; H182 2.23 11.21 19.45; H183 2.46 12.80 20.21; H184 3.46 11.43 20.70; H185 5.78 13.25 18.65; H186 4.59 14.06 19.68; H187 5.43 12.62 20.27; C188 6.97 11.53 16.43; N189 5.79 11.01 17.08; C190 6.17 10.21 18.23; H191 6.72 12.03 15.50; H192 7.51 12.24 17.08; H193 7.68 10.73 16.18; H194 5.29 9.90 18.80; H195 6.72 9.31 17.92; H196 6.83 10.78 18.91", "the path's end": "Si86 1.55 9.79 13.02; Si89 3.90 11.61 13.13; N134 2.09 8.97 14.40; H137 2.38 9.53 15.20; H140 1.84 8.01 14.61; N143 4.30 12.35 14.63; H147 2.52 13.95 15.48; H149 5.21 12.80 14.52; Ti160 3.91 11.96 16.66; C161 1.22 10.91 16.97; N162 2.63 10.56 16.91; C163 2.89 9.27 17.52; H164 0.82 10.84 17.99; H165 1.06 11.92 16.60; H166 0.62 10.23 16.34; H167 2.73 9.31 18.61; H168 3.90 8.95 17.32; H169 2.20 8.51 17.13; C170 1.93 14.51 17.35; N171 2.94 14.02 16.41; C172 4.08 14.96 16.35; H173 1.62 15.53 17.10; H174 1.06 13.87 17.33; H175 2.36 14.51 18.35; H176 4.83 14.59 15.66; H177 4.51 15.03 17.35; H178 3.76 15.94 16.01; C179 3.05 12.25 19.61; N180 4.00 12.53 18.57; C181 5.11 13.26 19.11; H182 2.16 11.75 19.23; H183 2.72 13.16 20.14; H184 3.49 11.60 20.39; H185 5.90 13.40 18.36; H186 4.83 14.26 19.49; H187 5.57 12.73 19.96; C188 6.86 11.48 16.20; N189 5.65 11.11 16.90; C190 6.01 10.44 18.13; H191 6.65 11.77 15.18; H192 7.37 12.32 16.71; H193 7.58 10.65 16.17; H194 5.14 10.29 18.77; H195 6.46 9.46 17.92; H196 6.76 11.01 18.71"}, "notes_on_the_results": {"doubts": ["The products apart lie below the path's end, so the surface or the molecule has rearranged, and the desorption energy is no plain binding energy."]}, "run_times": ["search for the step's paths with the learned potential PET-MAD and D3(BJ) (196 atoms): 7,866 s on 16 vCPUs (AMD EPYC).", "first guesses at the step's saddles with the learned potential PET-MAD and D3(BJ) (196 atoms): 1,262 s on 16 vCPUs (AMD EPYC).", "searches for saddles and their ends with a learned potential, and not DFT, 3 runs (196 atoms): 50 to 250 s each on one shared H100.", "turning groups about their bonds, with no energies: 6 s on 4 vCPUs (AMD EPYC).", "relaxations with a learned potential, and not DFT, 2 runs (186 to 196 atoms): 56 to 94 s each on one shared H100.", "checks of the proposed structures with the learned potential PET-MAD and D3(BJ), 2 runs (196 atoms): 91 to 236 s each on 8 vCPUs (AMD EPYC, Intel Xeon).", "r²SCAN+rVV10 relaxation in our DFT code, with the learned potential PET-MAD choosing the steps, 11 runs (159 to 196 atoms): 34 to 204 s each on 16 vCPUs (AMD EPYC, Intel Xeon).", "r²SCAN+rVV10 single point in our DFT code, with a search for lower electronic states, 14 runs (159 to 196 atoms): 48 to 153 s each on 16 vCPUs (AMD EPYC, Intel Xeon).", "r²SCAN+rVV10 relaxation of a molecule in our DFT code, with the learned potential PET-MAD choosing the steps (37 atoms): 38 s on 16 vCPUs (AMD EPYC).", "r²SCAN+rVV10 single point of a molecule in our DFT code, with a search for lower electronic states (37 atoms): 40 s on 16 vCPUs (AMD EPYC).", "r²SCAN+rVV10 search for saddles and their ends in our DFT code, with the learned potential PET-MAD choosing the steps (196 atoms): 2,533 s on 16 vCPUs (AMD EPYC).", "search for the lowest product with the learned potential PET-MAD and D3(BJ) (196 atoms): 974 s on 16 vCPUs (AMD EPYC).", "r²SCAN+rVV10 relaxation of a molecule in our DFT code, with the learned potential PET-MAD choosing the steps, 2 runs (10 atoms): 21 to 28 s each on 8 vCPUs (AMD EPYC).", "r²SCAN+rVV10 single point of a molecule in our DFT code, with a search for lower electronic states, 2 runs (10 atoms): 21 to 23 s each on 8 vCPUs (AMD EPYC).", "rev-vdW-DF2 single point in our DFT code, with a search for lower electronic states, 2 runs (159 to 186 atoms): 31 to 61 s each on 16 vCPUs (AMD EPYC).", "RPBE single point in our DFT code, with a search for lower electronic states, 2 runs (159 to 186 atoms): 21 to 43 s each on 16 vCPUs (AMD EPYC).", "HSE06-D3(BJ) single point in our DFT code, with a search for lower electronic states (186 atoms): 16 s on one H100.", "ωB97M-V single point in our DFT code, with a search for lower electronic states, 2 runs (159 to 186 atoms): 23 to 25 s each on one H200.", "rev-vdW-DF2 single point of a molecule in our DFT code, with a search for lower electronic states (37 atoms): 34 s on 16 vCPUs (AMD EPYC).", "RPBE single point of a molecule in our DFT code, with a search for lower electronic states (37 atoms): 15 s on 16 vCPUs (AMD EPYC).", "HSE06-D3(BJ) single point of a molecule in our DFT code, with a search for lower electronic states (37 atoms): 10 s on one H200.", "ωB97M-V single point of a molecule in our DFT code, with a search for lower electronic states (37 atoms): 20 s on one H200.", "rev-vdW-DF2 single point of a molecule in our DFT code, with a search for lower electronic states (10 atoms): 17 s on 8 vCPUs (AMD EPYC).", "RPBE single point of a molecule in our DFT code, with a search for lower electronic states (10 atoms): 8 s on 8 vCPUs (AMD EPYC).", "HSE06-D3(BJ) single point of a molecule in our DFT code, with a search for lower electronic states (10 atoms): 21 s on 8 vCPUs (AMD EPYC).", "ωB97M-V single point of a molecule in our DFT code, with a search for lower electronic states (10 atoms): 118 s on 8 vCPUs (Intel Xeon).", "HSE06-D3(BJ) single point in our DFT code, with a search for lower electronic states (159 atoms): 18 s on one H200.", "rev-vdW-DF2 single points on 4 structures in our DFT code, with a search for lower electronic states (196 atoms): 277 s on 16 vCPUs (Intel Xeon).", "RPBE single points on 4 structures in our DFT code, with a search for lower electronic states (196 atoms): 163 s on 16 vCPUs (AMD EPYC).", "HSE06-D3(BJ) single points on 4 structures in our DFT code, with a search for lower electronic states (196 atoms): 49 s on one H200.", "ωB97M-V single points on 4 structures in our DFT code, with a search for lower electronic states (196 atoms): 97 s on one H200.", "r²SCAN+rVV10 force constants by finite differences in our DFT code, 6 runs (37 to 196 atoms): 295 to 1,088 s each on 16 vCPUs (AMD EPYC).", "r²SCAN+rVV10 force constants by finite differences in our DFT code (10 atoms): 97 s on 8 vCPUs (AMD EPYC)."]}